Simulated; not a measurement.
{"formula": "CrThSe3", "space_group": "Pnma", "property": "magnetic ground state among collinear orders", "method": {"name": "r²SCAN", "program": "dft", "known_error": "On insulators without a U in our tests, it told rightly whether a magnet has a net moment or is an antiferromagnet in 124 of 135, missed measured ordered moments by 0.4 μB on average, and gave an order to 9 of 22 that really have none. Its competing phases and elements may have used one too. Put on one zero, their energies agreed within 0.13 meV per atom in nine of ten, but about one magnetic run in fifty ended in another state."}, "notes": ["The moments are spins alone, and a site's is that within a sphere whose radius is about 0.4 of its atom's shortest bond.", "A label such as Se1 counts that element's sites, in the structure's order.", "The values with spin–orbit coupling rest on a further run, with no atom moved and the spins started along c. All the others leave it out.", "r²SCAN puts the magnetic metals Cr, Fe and Co too low in energy beside many of their compounds, so this crystal's energy above the hull may be too high."], "caution": "Some of these results are doubtful; see the notes after them.", "structure": {"cell": {"a": 7.791, "b": 9.353, "c": 6.545}, "sites": [["Cr", "4a", 0, 0, 0], ["Th", "4c", 0.1213, 0.25, 0.448], ["Se", "4c", 0.4587, 0.25, 0.6428], ["Se", "8d", 0.1677, 0.5579, 0.6714]], "relaxed_in": "r²SCAN", "starting_structure": "a calculated one from the Materials Project"}, "values": {"magnetic_order": "ferromagnetic", "kind_of_order_is_decided_in_this_method": true, "net_moment_μB_per_formula_unit": 4.0, "magnetisation_T": 0.39, "site_moments_μB": {"Cr": 3.46, "Th": 0.08, "Se1": -0.05}, "with_spin_orbit": {"sizes_of_spin_moments_μB": {"Cr": 3.46}, "net_spin_moment_μB_per_formula_unit": 4.0}, "without_it_on_the_same_k_points": {"sizes_of_spin_moments_μB": {"Cr": 3.46}, "net_spin_moment_μB_per_formula_unit": 4.0}, "list_of_orders": [{"order": "parallel spins", "energy_meV_per_magnetic_atom": 0}, {"order": "spins opposed in none of the Cr–Cr pairs at 4.68 Å, 1/4 at 5.09 Å and half at 6.54 Å", "energy_meV_per_magnetic_atom": 3.6}, {"order": "spins opposed in half of the Cr–Cr pairs at 4.68 Å, none at 5.09 Å and none at 6.54 Å", "energy_meV_per_magnetic_atom": 6.8}, {"order": "spins opposed in none of the Cr–Cr pairs at 4.68 Å, half at 5.09 Å and none at 6.54 Å", "energy_meV_per_magnetic_atom": 6.8}, {"order": "spins opposed in all of the Cr–Cr pairs at 4.68 Å, none at 5.09 Å and none at 6.54 Å", "energy_meV_per_magnetic_atom": 13.3}]}, "ground_state": {"method": "r²SCAN", "program": "dft", "energy_above_hull_meV_per_atom": 3}, "notes_on_the_results": {"notes": ["By their coarse meshes of k-points, the list's energies can be several meV off.", "Learned potentials relaxed some other structures of this formula and put them higher, and DFT didn't calculate them, so one may still be lower.", "This is the lowest state found from 15 collinear starts. The list's distances and energies, per Cr, are from rougher runs with fewer k-points, on the structure relaxed from parallel spins. With the two compared states relaxed and with the full k-points, the best other state of short period (spins opposed in none of the pairs at 4.68 Å, half at 5.09 Å and all at 6.54 Å) lies 7.1 meV per Cr higher. An order that turns over less often, as with two layers up and two down, lies closer to parallel spins, at +2.5 meV per Cr with the full k-points, but isn't counted as the best other state. At least one more order whose period is longer than the shortest in its direction lies closer too, and isn't counted either. The list leaves out further states, from +9.6 up.", "Without a U, the gap in r²SCAN of a compound with moments on an open d shell can be several times too narrow."]}}